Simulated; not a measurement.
{"formula": "Ge", "space_group": "Fd-3m", "property": "point defect", "of": {"defect": "interstitial Cl"}, "method": {"name": "HSE06 supercell at one k-point, with the atoms relaxed from where r²SCAN left them after a search in PBEsol, and corrected for its size, with r²SCAN's changes of energy in a larger supercell of 128 atoms", "program": "VASP 6.6.1, with our DFT code for the band gap and the permittivities, and pydefect 0.10.1 for the correction", "known_error": "This sort of defect wasn't checked systematically, but donors' levels deeper than 0.1 eV were 0.3 eV from measured ones on average, and anion vacancies' 0.5 eV; those tests had no larger supercell and no relaxation in the hybrid. This method failed a later check on impurities in Ge, which was that check's only host with a gap under 1 eV. It missed 9 of 19 measured levels, and we allowed at most a fifth. With each missed one put at a band edge, it was off by 31% of the gap on average, and a guess of mid-gap by 24%. That leaves out 11 more, which it hadn't settled or hadn't been run for."}, "notes": ["Charges from +1 to −1 were calculated, in a supercell of 54 atoms whose images lie 12.0 Å apart. There, at one mean-value k-point, away from Γ, VASP relaxed nine defect structures with PBEsol, and then, with r²SCAN, the best at each charge that the defect held. A relaxation stops, often at its first step in the second functional, once it is predicted to gain under 4 meV more in the first or 8 meV in the second, and that gain is counted. One that runs out of steps may have up to 50 meV left. The size correction (after Kumagai and Oba) uses a static permittivity of 17.5. Across a direct gap of only 0.37 eV that permittivity may be too large, and so the correction too small.", "A shallow level's depth isn't the hybrid's own, since the model takes its mass and permittivity from the study in r²SCAN."], "caution": "Some of these results are doubtful; see the notes after them.", "values": {"host_band_gap_eV": 0.77, "stable_charges": [1, 0], "transition_levels": [{"charges": "+1/0", "above_valence_band_eV": 0.77, "below_conduction_band_eV": 0.0, "kind": "shallow donor"}]}, "structure": {"origin_choice": 2, "cell": {"a": 5.673}, "sites": [["Ge", "8a", 0.125, 0.125, 0.125]], "relaxed_in": "r²SCAN", "starting_structure": "a measured one from the Crystallography Open Database"}, "ground_state": {"method": "r²SCAN", "program": "our DFT code", "energy_above_hull_meV_per_atom": 0, "magnetic_order": "none"}, "notes_on_the_results": {"notes": ["VASP then relaxed the perfect cell and three of the defect's structures in HSE06, on the same lattice. The perfect cell's atoms hardly moved. The valence-band top is the perfect cell's highest level, moved by r²SCAN's step from its k-point to the true top, and the gap of 0.8 eV is HSE06's by our DFT code.", "With r²SCAN, VASP also relaxed the states that are stable or nearly so in a larger supercell, of 128 atoms whose images lie 16.0 Å apart, and corrected them likewise. That changed their energies by +0.12 eV at +1 and −0.14 eV at −1. HSE06 wasn't run in that cell, and its energies at those charges are given the same changes.", "As the Fermi level rises through the gap, the defect's charge goes from +1 to 0. (+1/0) is shallow: no deeper state of its electron was found, and a hydrogen-like model with a calculated band mass of 0.048 free-electron masses binds it by under 0.01 eV. No negative state was found to be stable in the gap (though the crossing (+1/−1) lies only 0.19 eV inside the conduction band).", "Counting from the valence-band top, the study from r²SCAN's energies, in the same gap, has (+1/0) shallow, under 0.01 eV from the conduction-band bottom by a hydrogen-like model.", "At a charge of +1, it has 2 Ge at 2.24 to 2.29 Å, and 2 Ge atoms have moved 0.8 Å away from it.", "At a charge of −1 it can rearrange, but the best such structure that was found misses being stable by 0.38 eV where it comes nearest: it has 10 Ge at 2.52 to 2.90 Å.", "The defect's own relaxation in HSE06 gained 0.01 eV at +1, 0.15 eV at 0 and 0.00 eV at −1.", "Only its likeliest places were calculated, so a lower one may have been missed. With so narrow a gap in r²SCAN the bands are far from parabolic, so the band mass is rough, and so is a shallow level's depth. Only the nearest neighbours are listed, so longer bonds may be left out.", "The functionals r²SCAN, HSE06 and DD-RSH-CAM agree that this defect can turn positive (a donor level), and that it is stable at a charge of +1 and 0. A level counts here however deep it is, and needn't dope the crystal. The one level that can be compared is (+1/0): r²SCAN, HSE06 and DD-RSH-CAM make it shallow by the same hydrogen-like model, and differ by 1% of the gap. These results aren't independent: each hybrid starts from r²SCAN's structures and spins and tries no other charge, and r²SCAN takes HSE06's band edges.", "Across a series of dopants between the atoms in this crystal, r²SCAN, HSE06 and DD-RSH-CAM mostly agree on the trend of the levels that all three give as values. Among 8 dopants, 22 pairs of those levels have the same charges and lie at least 5% of the gap apart in some functional, and all three put 20 of these pairs in the same order. That leaves out any level that one of them doesn't settle, on which they may agree less. On whether a dopant can turn positive, negative, both or neither anywhere in the gap, they agree for 12 of the 14 whose stable charges all three give.", "The remaining notes are on the crystal's structure and ground state.", "In r²SCAN, a gap as narrow as this crystal's is often half the real one, or less."]}, "run_times": {"this_property": ["Our DFT code, r²SCAN single point (2 atoms, 6×6×6 k-mesh): 4 s on 4 vCPUs (Intel Xeon).", "Our DFT code, HSE06 single point with band energies (2 atoms, 7×7×7 k-mesh, bands at 3 k-points): 10 s on 16 vCPUs (AMD EPYC).", "Our DFT code, r²SCAN single point with band energies (2 atoms, 7×7×7 k-mesh, bands at 4 k-points): 5 s on 4 vCPUs (Intel Xeon).", "Our DFT code, r²SCAN DFPT Γ-point phonons, permittivity and Born charges with their ground state (2 atoms, 9×9×9 k-mesh, further k-points of its own for the field's response): 20 s on 4 vCPUs (Intel Xeon).", "pydefect, finite-size charge corrections, 13 runs: 1 to 3 s each on 4 vCPUs (AMD EPYC), summing to 26 s.", "Its runs, timed or not, include those on the perfect crystal, and the semilocal search for the defect's structures."]}}